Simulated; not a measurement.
{"formula": "Bi2S3", "space_group": "Pnma", "property": "the electronic and static permittivities, Born charges and optical vibrations at Γ", "method": {"name": "the dielectric response, starting from the crystal as relaxed in revPBE", "program": "our DFT code", "run_in": "revPBE", "as_run": ["Our DFT code calculated the response to a field and the vibrations at Γ by perturbation theory in revPBE, for the relaxed crystal."], "by_quantity": ["birefringence: revPBE, of the electrons alone, at long wavelengths; in size", "refractive index: revPBE, of the electrons alone, at long wavelengths"], "in_general": "Perturbation theory gives the electronic permittivity and, except in most magnets, the Born charges. Where it can't take the ground state's functional, another stands in. Harmonic vibrations give the ions' part. Against measurements, r²SCAN's electronic permittivity was typically 5% off (HSE06's 2%), at worst 31% high or 66% low, and the top frequency 3%. Across 120 crystals, r²SCAN's static permittivity was typically 4% off below 20, and 21% above. Our DFT code gives the electrons' response and force constants. A repeat uses VASP. Our own scripts take slopes where runs give only forces or Berry phases, impose symmetry and sum rules, find the modes, and apply Gonze and Lee's formulas."}, "notes": ["Our DFT code calculated the response to a field and the vibrations at Γ by perturbation theory in revPBE, for the relaxed crystal."], "caution": "Some of these results are doubtful; see the notes after them.", "structure": {"cell": {"a": 16.099, "b": 4.062, "c": 10.866}, "sites": [["Bi", "4c", 0.0336, 0.25, 0.1567], ["Bi", "4c", 0.3892, 0.25, 0.9634], ["S", "4c", 0.0328, 0.25, 0.6415], ["S", "4c", 0.1678, 0.25, 0.3175], ["S", "4c", 0.3974, 0.25, 0.5311]], "relaxed_in": "revPBE", "starting_structure": "a measured one from the Crystallography Open Database"}, "values": {"electronic_permittivity": 7.13, "static_permittivity": 35.0, "refractive_index": 2.67, "birefringence": 1.26, "lowest_optical_vibration_at_Γ_in_cm⁻¹": -5, "highest_vibration_at_Γ_without_the_longitudinal_shift_in_cm⁻¹": 295, "highest_vibration_at_Γ_with_the_longitudinal_shift_in_cm⁻¹": 296}, "notes_on_the_results": {"notes": ["Electronic permittivity ε∞, with the ions held: 3.45 along a, 9.72 along b and 8.21 along c, with a mean of 7.13. Well below the gap and above the vibrations, the mean gives a refractive index of 2.670, and the birefringence is 1.260. Light that passes straight through the layers has indices of 2.866 and 3.118, which differ by 0.252.", "Born charges in e, as means over directions: Bi1 +4.13 (principal values +0.78, +5.36 and +6.24), Bi2 +3.41 (principal values +1.06, +3.38 and +5.79), S1 −2.41 (principal values −3.44, −3.13 and −0.66), S2 −2.58 (principal values −3.74, −3.26 and −0.72), S3 −2.55 (principal values −3.97, −3.08 and −0.60).", "Static permittivity, with the ions free and the cell held: 4.79 along a, 47.0 along b and 53.2 along c, with a mean of 35.0. For a field straight across the layers it is 4.79. Of the 27.9 that the ions add to the mean, 11.6 comes from the vibration at 101 cm⁻¹ (kinetic energy 84% S and 16% Bi), 7.06 from that at 62 cm⁻¹ (77% Bi and 23% S) and 5.43 from that at 111 cm⁻¹ (76% S and 24% Bi). No mean frequency of the polar vibrations is given, since the lowest vibration came out imaginary.", "Optical vibrations at Γ, without the longitudinal shift, run from 5i to 295 cm⁻¹, and number 57. The lowest one's kinetic energy is 81% Bi and 19% S, and the highest one's 87% S and 13% Bi. With the field that a long polar wave brings, the highest frequency in any direction is 296 cm⁻¹.", "The lowest frequency is too near zero to tell whether the crystal would distort, since for such a vibration a real one under 20 cm⁻¹ can't be told from an imaginary one.", "By site, the lowest vibration's kinetic energy is 41% Bi1 and 40% Bi2."], "on_the_method": {"caveats": ["No mean frequency of the polar vibrations is given, since the lowest vibration came out imaginary.", "The lowest frequency is too near zero to tell whether the crystal would distort, since for such a vibration a real one under 20 cm⁻¹ can't be told from an imaginary one.", "Its layers, chains or molecules are all but unbound in this functional, so its volume probably depends on where the relaxation stopped."]}}, "run_times": {"this_calculation": ["Our DFT code, revPBE DFPT Γ-point phonons, permittivity and Born charges with their ground state (20 atoms, 24 k-points, 128-point k-mesh for the field's response in a reduced basis): 9.7 min on 16 vCPUs (Intel Xeon).", "Our DFT code, revPBE DFPT permittivity and Born charges with their ground state (20 atoms, 84 k-points, 336-point k-mesh for the field's response in a reduced basis): 12 min on 16 vCPUs (Intel Xeon).", "Our DFT code, revPBE DFPT Γ-point phonons with their ground state (20 atoms, 84 k-points): 5.9 min on 16 vCPUs (AMD EPYC).", "Together these used 7.5 vCPU-hours."]}}